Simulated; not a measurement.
{"title": "Diffusion of Ge through TiSi, by Si vacancies", "series": ["Ge in silicides, on a non-metal's site", "Guests in TiSi, on the Si site"], "method": "Plane-wave PAW DFT in our DFT code, in a neutral periodic cell of the ideal crystal, of fixed size, at 0 K, with no zero-point energy or spin–orbit coupling. The learned potential PET-MAD-S 1.6 proposed starting structures, and gives none of the values. r²SCAN relaxed them with quicker settings: a 2×2×2 k-mesh, a smearing of 0.2 eV, coarser grids, larger cores for a host's late metals, and plane waves that fade out around 390 eV. r²SCAN's energies are single points at those structures, on a 6×6×5 mesh (interpolated from a coarser one) with that cutoff at 390 eV and a search for lower electronic and magnetic states, and are extrapolated from a smearing of 0.1 eV to none. PBEsol, RPBE and optB86b-vdW gave single points on the coarse mesh, with spin only where r²SCAN has moments and with those structures stretched to each one's own lattice, and take r²SCAN's correction for the mesh.", "search": "The potential found 17 forms and tried 85 paths between them. r²SCAN then made 15 relaxations, screened the saddles that could matter by single points, and made 7 climbing-image elastic bands, from bent starts. No saddle's vibrations were calculated. The search allows one vacancy, within 5.0 Å of the guest, and at most one host atom on a wrong site, so it leaves out clusters of vacancies. This is diffusion through the perfect lattice, while in a real film grain boundaries are often much faster.", "definitions": "The migration barrier is the highest saddle of the lowest path found on which the guest can travel without end, over the defect's lowest form. The pair has to travel as a whole, so the vacancy must also get round the guest, or leave it and come back. A binding energy is positive where the two attract. The activation energies are the highest saddle over the lone guest on its site, with and without the cost of making the vacancy, and hold at low temperature while few guests are paired. But where a vacancy costs less than the binding energy, most guests on these sites are paired in equilibrium, so the one with equilibrium vacancies counts from the pair, and equals the migration barrier. Clusters aren't allowed for. A guest that prefers another sort of site has to pay that difference too. A removed host atom goes to a reservoir at either of two limits. Each is where the host meets that pure element (hexagonal close-packed Ti; diamond-cubic Si) or, if that comes first, where the other element's vacancies cost nothing. Each method has its own limits, which are named as in r²SCAN. These are outer bounds, which ignore antisites, the host's other compounds and any that the guest would form. A relaxation volume is by how much the defect would swell the crystal at a fixed shape (which the bulk modulus also assumes), and directions are on the conventional cell's three axes.", "known_errors": "Against measurements, the main method's activation energies with equilibrium vacancies, taken at a pure element's chemical potential or midway between the two and not at these records' narrower limits, were 51% off on average (2.25 eV, and at worst 101% too high, for Mo in MoSi₂) for 10 cases in TiC, ZrC, NbC, NiAl, MoSi₂, TiSi₂, CoSi₂ and TiN, and 9 were too high. That misses our mark for the values. The other functionals erred alike. The cell's size and the search's limits explain a part. The rest, which wasn't tested, is probably that real samples are off stoichiometry, and diffuse by clusters of defects or along boundaries. So diffusion in a real film may be many decades faster. The barrier wasn't checked apart from the other terms. In tests, a final mesh 1.6 times as dense moved 9 barriers by 0.01 eV on average (0.4% of their size, and 0.03 eV at most), and 21 vacancies' formation energies by 0.03 eV on average (1.4% of their size, and 0.13 eV at most). Cells of twice the size moved 14 barriers by 0.09 eV on average (3.0% of their size, and 0.39 eV at most), and 12 vacancies' formation energies by 0.07 eV on average (2.3% of their size, and 0.29 eV at most). VASP in our DFT code's place moved 7 barriers by 0.01 eV on average (0.3% of their size, and 0.02 eV at most), and 4 vacancies' formation energies by 0.01 eV on average (0.3% of their size, and 0.02 eV at most). The search can miss a lower path or form. Of 53 routes that a test searched again, twice as hard and with other potentials, 4 ended with a saddle or a resting form over 0.1 eV lower, and 2 with one that much higher, by up to 23% of the barrier. Binding energies are less sure in proportion. The denser mesh moved 7 of them by 0.03 eV on average (9% of their size, and 0.06 eV at most), and the larger cells moved 10 by 0.04 eV (10%, and 0.14 eV at most).", "host": {"name": "TiSi", "structure": "FeB type", "space_group": "Pnma (62)", "r²SCAN lattice constants, Å": [6.507, 3.631, 4.99], "r²SCAN bulk modulus, GPa": 155, "supercell": "96 sites, at least 11.91 Å from their images", "formation energy, eV per atom": {"r²SCAN": -0.81, "PBEsol": -0.85, "RPBE": -0.74, "optB86b-vdW": -0.77}, "r²SCAN mean Bader charges, e": {"Ti": 1.26, "Si": -1.26}, "r²SCAN chemical potentials, in eV from the pure elements'": {"Ti-rich": {"Ti": 0.0, "Si": -1.61}, "Si-rich": {"Ti": -1.61, "Si": 0.0}}}, "values": {"migration barrier, eV": {"r²SCAN": 3.22, "PBEsol": 3.08, "RPBE": 2.92, "optB86b-vdW": 2.98}, "vacancy's formation energy, eV": {"against pure Si": {"r²SCAN": 2.82, "PBEsol": 3.01, "RPBE": 2.55, "optB86b-vdW": 2.8}, "Ti-rich": {"r²SCAN": 1.21, "PBEsol": 1.3, "RPBE": 1.07, "optB86b-vdW": 1.25}, "Si-rich": {"r²SCAN": 2.82, "PBEsol": 3.01, "RPBE": 2.55, "optB86b-vdW": 2.8}}, "activation energy with equilibrium vacancies, eV": {"Ti-rich": {"r²SCAN": 4.17, "PBEsol": 4.14, "RPBE": 3.75, "optB86b-vdW": 4.0}, "Si-rich": {"r²SCAN": 5.78, "PBEsol": 5.85, "RPBE": 5.23, "optB86b-vdW": 5.54}}, "binding energy of the lowest pair, eV": {"r²SCAN": 0.26, "PBEsol": 0.24, "RPBE": 0.24, "optB86b-vdW": 0.23}, "activation energy at a fixed concentration of vacancies, eV": {"r²SCAN": 2.96, "PBEsol": 2.84, "RPBE": 2.68, "optB86b-vdW": 2.74}, "r²SCAN binding energy of a pair 4.99 Å apart, partly with the quicker settings, eV": 0.01, "the path's highest hop that moves the guest": {"in which": "the guest moves 3.25 Å", "its top over the lowest pair, eV": {"r²SCAN": 2.79, "PBEsol": 2.69, "RPBE": 2.51, "optB86b-vdW": 2.59}}, "directions": "That barrier is for travel along [1 0 0] or any equivalent. A vacancy that goes further than 5.0 Å from the guest wasn't tried, and might open more directions at that barrier.", "migration barrier in all three dimensions (an upper bound), eV": {"r²SCAN": 3.25, "PBEsol": 3.11, "RPBE": 2.96, "optB86b-vdW": 3.01}, "agreement": "r²SCAN, PBEsol, RPBE and optB86b-vdW put the migration barrier from 2.92 to 3.22 eV, a spread of 9% of r²SCAN's value."}, "rates": {"about": "Each is log₁₀ of a rate in s⁻¹, as ν exp(−E/kT) with that functional's energy. ν is 6.8 THz, the frequency in a sine-shaped well of the limiting hop's r²SCAN height, length and mass. That leaves out the entropy and the number of equivalent hops, which can add two or more decades, and an error of 0.1 eV is 0.75 decades at 400 °C.", "one pair's passages over the highest saddle": {"100 °C": {"r²SCAN": -30.7, "PBEsol": -28.8, "RPBE": -26.6, "optB86b-vdW": -27.4}, "400 °C": {"r²SCAN": -11.3, "PBEsol": -10.2, "RPBE": -9.0, "optB86b-vdW": -9.5}, "800 °C": {"r²SCAN": -2.3, "PBEsol": -1.6, "RPBE": -0.9, "optB86b-vdW": -1.1}}}, "the lowest form, in r²SCAN": {"form": "The guest is on a site of Si, 0.15 Å from its centre. Empty site: Si (2.2 Å from the guest).", "guest's nearest atoms' distances, Å": {"Si": [2.42], "Ti": [2.56, 2.57, 2.66, 2.67, 2.67, 2.68, 2.71]}, "guest's Bader charge, e": -1.44, "guest's Bader volume, Å³": 22.4, "guest's moment, μB": 0.02, "relaxation volume, Å³": -1.5, "atoms around the guest (x y z from it, Å)": "Si -0.54 -1.93 1.36; Ti -1.42 1.72 -1.24; Ti 1.90 1.73 -0.01; Ti 0.90 -0.12 -2.50; Ti 0.89 -0.13 2.51; Ti 1.85 -1.92 -0.01; Ti -1.40 -1.93 -1.22; Ti -2.39 -0.14 1.28; Si -3.22 -0.12 -1.14; Si -0.01 3.43 0.01; Si 3.29 -0.11 -1.14"}, "the highest saddle, in r²SCAN": {"on a hop in which": "an atom of Si moves 3.32 Å", "that atom's nearest atoms' distances, Å": {"Ti": [2.27, 2.28, 2.52, 2.72, 2.81]}, "guest's nearest atoms' distances, Å": {"Si": [2.42, 2.44], "Ti": [2.54, 2.59, 2.6, 2.6, 2.61, 2.73, 2.77]}, "guest's Bader charge, e": -1.27, "guest's Bader volume, Å³": 19.1, "guest's moment, μB": 0.0, "relaxation volume, Å³": 6.9, "atoms around the guest (x y z from it, Å)": "Si -0.60 -1.82 1.47; Si -0.60 1.86 1.46; Ti 0.82 -0.41 -2.37; Ti -1.36 1.87 -1.18; Ti 1.80 1.87 0.07; Ti 1.86 -1.82 0.08; Ti -1.45 -1.83 -1.16; Ti 0.84 0.03 2.59; Ti -2.41 0.03 1.36; Si 0.96 1.85 -2.61; Si 3.19 0.11 -1.17; Si -3.23 0.04 -1.06"}, "path": {"about": "Energies here are r²SCAN's with the quicker settings, over form A, which is the lowest with the final ones. These hops can be repeated without end, and each round advances the guest by 3.25 Å along [1 0 0] on average.", "forms": {"A": {"energy, eV": 0.0, "form": "The guest is on a site of Si, 0.15 Å from its centre. Empty site: Si (2.2 Å from the guest)."}, "B": {"energy, eV": 0.24, "form": "The guest is on a site of Si, 0.12 Å from its centre. Empty site: Si (3.3 Å from the guest)."}, "C": {"energy, eV": 0.26, "form": "The guest is on a site of Si, 0.07 Å from its centre. Empty site: Si (3.4 Å from the guest)."}, "D": {"energy, eV": 0.25, "form": "The guest is on a site of Si, 0.05 Å from its centre. Empty site: Si (4.9 Å from the guest)."}, "E": {"energy, eV": 0.27, "form": "The guest is on a site of Si, 0.05 Å from its centre. Empty site: Si (4.0 Å from the guest)."}, "F": {"energy, eV": 0.26, "form": "The guest is on a site of Si, 0.05 Å from its centre. Empty site: Si (4.0 Å from the guest)."}}, "hops": [{"from": "B", "to": "C", "in which": "the guest moves 3.25 Å", "top, eV": 2.78}, {"from": "C", "to": "D", "in which": "an atom of Si moves 2.13 Å", "top, eV": 1.04}, {"from": "D", "to": "E", "in which": "an atom of Si moves 3.31 Å", "top, eV": 3.18}, {"from": "E", "to": "F", "in which": "an atom of Si moves 3.32 Å", "top, eV": 3.21}, {"from": "F", "to": "B", "in which": "an atom of Si moves 2.13 Å", "top, eV": 1.02}]}, "run_times": ["r²SCAN relaxation of the perfect supercell, in our DFT code (96 atoms): 67 s on 16 vCPUs (AMD EPYC).", "r²SCAN single points at the full cutoff, on the fine mesh with a search for lower electronic states, and on the coarse mesh, in our DFT code, 8 runs (95 to 96 atoms): 21 to 41 s each on one H100.", "single points in PBEsol, RPBE, optB86b-vdW, in our DFT code, 4 runs (95 to 96 atoms): 9 to 83 s each on one H100.", "relaxations of a reference crystal or molecule in each functional, in our DFT code, 8 runs (2 to 8 atoms): 5 to 53 s each on 8 vCPUs (AMD EPYC).", "a search for forms and paths with the learned potential PET-MAD-S 1.6, which only proposes structures (95 atoms): 1,420 s on 8 vCPUs (AMD EPYC).", "a stretch of the search for the lowest path, which is many r²SCAN relaxations and elastic bands, in our DFT code (95 atoms): 116 s on one H100.", "a search for single sites' forms with the learned potential PET-MAD-S 1.6, which only proposes structures, 2 runs (95 to 96 atoms): 49 to 282 s each on 4 vCPUs (AMD EPYC, Intel Xeon).", "r²SCAN relaxations of one site, in our DFT code, 2 runs (95 to 96 atoms): 50 to 70 s each on 8 vCPUs (AMD EPYC, Intel Xeon 6975P-C)."]}